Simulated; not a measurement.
{"formula": "Ni2P", "space_group": "P-62m", "property": "phonon-limited electrical resistivity", "method": {"name": "Harmonic phonons and their coupling to the electrons by linear response in r²SCAN, without spin–orbit coupling, and then the Boltzmann equation, whose result our own script scales to the converged plasma energy", "program": "dft", "known_error": "In our tests it gave 0.35 to 1.6 times the measured resistivities of 37 compounds, and typically 0.85 times."}, "notes": ["The mesh of phonons stands for a supercell 12 Å wide. The electrons' smearing of 0.4 eV, with which the phonons were calculated, can hide a weak charge-density wave. For the sums over the Fermi surface, the phonons and their coupling were interpolated onto a much denser mesh.", "The resistivity that is given without an axis is the inverse of the conductivity's mean over directions, the mean free path is a mean too, and the plasma energy a root mean square.", "Spin fluctuations are left out, and if they are strong here they would add to the resistivity.", "In our tests on 20 superconductors, λ in r²SCAN was typically 1.5 times the value inferred from experiment.", "The remaining notes are on the crystal's structure and ground state.", "A real form can lie above another if it is made at high pressure or temperature. DFT can also misrank two forms, as r²SCAN puts rutile above anatase, and hcp Co above bcc."], "caution": "Some of these results are doubtful; see the notes after them.", "structure": {"cell": {"a": 5.809, "c": 3.353}, "sites": [["Ni", "3f", 0.4009, 0, 0], ["Ni", "3g", 0.7412, 0, 0.5], ["P", "1a", 0, 0, 0], ["P", "2d", "1/3", "2/3", 0.5]], "relaxed_in": "r²SCAN", "starting_structure": "a measured one from the Crystallography Open Database"}, "values": {"resistivity_300K_microohm_cm": 41, "resistivity_by_axis_300K_microohm_cm": {"a": 40, "c": 44}, "resistivity_rise_300K_percent_per_K": 0.37, "resistivity_77K_microohm_cm": 6.7, "resistivity_of_8nm_wire_along_best_of_three_axes_300K_microohm_cm": 57, "current_weighted_mean_free_path_300K_nm": 3.8, "drude_lifetime_300K_fs": 8.1, "electronic_thermal_conductivity_by_wiedemann_franz_300K_W_per_m_K": 18, "plasma_energy_eV": 3.8, "plasma_energy_by_axis_eV": {"a": 3.9, "c": 3.7}, "root_mean_square_fermi_speed_1e6_m_per_s": 0.3, "states_of_both_spins_at_fermi_level_per_eV_per_atom": 0.67, "electron_phonon_coupling_lambda": 0.49, "transport_electron_phonon_coupling": 0.55, "phonon_energy_below_which_half_of_the_transport_coupling_lies_meV": 16, "phonon_energy_below_which_half_of_the_resistivity_at_77K_lies_meV": 11}, "measured": ["Measured: resistivity 32 μΩ cm (293 K)."], "ground_state": {"method": "r²SCAN", "program": "dft", "energy_above_hull_meV_per_atom": 33, "magnetic_order": "none"}, "notes_on_the_results": {"notes": ["In μΩ cm, the resistivity is 1207 times the transport coupling, λ_tr, over the square of the plasma energy in eV, times 0.95 for how fully 300 K excites the phonons, and times 0.96 for the rest: the current favours the states that scatter least, and the bands change within kT of the Fermi level. The rise with temperature and the value at 77 K are by Ziman's formula, which at 77 K lay 10 to 80% above the full Boltzmann equation in our tests.", "The wire is a square one along a, the best of three directions at right angles, whose walls scatter every electron diffusely. Wires in other directions may differ: in our two tests on cubic metals, they gave up to 7% more in NiAl, and about twice as much in ReO₃.", "The mean free path isn't scaled to the converged plasma energy, and its convergence with the mesh for the Fermi surface wasn't checked. With an eighth of the points on the mesh for the Fermi surface, the resistivity comes out within 1%, and the wire's differs by 6%. The full mesh's density of states is within 3% of the converged one. The phonons' own mesh wasn't refined.", "The remaining notes are on the crystal's structure and ground state.", "The crystal lies 33 meV per atom above another structure of this formula, one from Alexandria in space group Fm-3m."]}, "run_times": {"this_property": ["r²SCAN single point, 2 runs (9 atoms): 8 s (112 k-points) and 31 s (1,215 k-points) on 4 vCPUs (AMD EPYC).", "r²SCAN relaxation (9 atoms, 539 k-points, 2 steps): 21 s on 4 vCPUs (AMD EPYC).", "r²SCAN DFPT electron–phonon coupling with its ground state, Boltzmann resistivity and Eliashberg equations (9 atoms, 432 k-points, 16-point q-mesh, 5,488-point fine k- and q-mesh): 48 min on 60 vCPUs (Intel Xeon).", "Together these used 48 vCPU-hours."]}}